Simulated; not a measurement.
{"formula": "Y2Pd4InAl", "space_group": "P-3m1", "property": "plasma frequency and Fermi velocity", "method": {"name": "r²SCAN", "program": "The DFT code and BoltzTraP2 26.3.1", "known_error": "In our tests on 28 metals, its plasma frequencies missed the measured ones by 13% in the median and were mostly too high, most of all in the magnets Fe and FeSn, at 1.7 and 2.6 times the measured."}, "notes": ["BoltzTraP2 interpolated the bands from 414 irreducible k-points. The sums over the Fermi surface are at 300 K, without spin–orbit coupling. The plasma frequency is Drude's, unscreened. All electrons are taken to have one mean free path λ, which isn't calculated. Correlations that make electrons heavier are left out."], "values": {"plasma_frequency_eV": 5.06, "rms_fermi_velocity_1e5_m_per_s": 5.94, "resistivity_times_mean_free_path_1e-16_ohm_m2": 12.3, "lowest_plasma_frequency_eV": 3.99, "highest_plasma_frequency_eV": 5.51, "resistivity_times_mean_free_path_along_best_axis_1e-16_ohm_m2": 10.5, "resistivity_times_mean_free_path_along_worst_axis_1e-16_ohm_m2": 18.4}, "structure": {"cell": {"a": 4.455, "c": 9.07}, "sites": [["Y", "2d", "1/3", "2/3", 0.2537], ["Pd", "2d", "1/3", "2/3", 0.5762], ["Pd", "2d", "1/3", "2/3", 0.9101], ["In", "1a", 0, 0, 0], ["Al", "1b", 0, 0, 0.5]], "relaxed_in": "r²SCAN", "starting_structure": "a calculated one from the Open Quantum Materials Database"}, "ground_state": {"method": "r²SCAN", "program": "dft", "energy_above_hull_meV_per_atom": 33, "magnetic_order": "none"}, "notes_on_the_results": {"notes": ["The plasma frequency is 5.51 eV in the ab plane and 3.99 along c, with a root mean square of 5.06. On their own k-mesh, these sums have 0.54 states per eV and atom at the Fermi level.", "The resistivity times λ is 10.5 × 10⁻¹⁶ Ω m² in the ab plane and 18.4 along c, with a harmonic mean of 12.3."]}, "run_times": {"this_property": ["r²SCAN single point with band energies (8 atoms, 375 k-points, bands at 60 k-points): 15 s on 4 vCPUs (AMD EPYC).", "r²SCAN single point with band energies, 4 runs (8 atoms, 375 k-points): from 8 s (bands at 192 k-points) to 12 s (bands at 320 k-points) on 16 vCPUs (AMD EPYC), summing to 41 s.", "BoltzTraP2, band interpolation and Boltzmann transport, 3 runs (8 atoms, 6 bands): from 6 s (60 irreducible k-points) to 9 s (414 irreducible k-points) on 4 vCPUs (AMD EPYC), summing to 22 s.", "Together these used 13 vCPU-minutes."]}}